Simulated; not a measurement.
{"formula": "Cs2Mo3O9(TeO3)", "space_group": "P6_3", "property": "spin–orbit splittings at the band edges", "method": {"name": "r²SCAN with spin–orbit coupling", "program": "dft", "known_error": "In our tests on 11 semiconductors with no atom heavier than tellurium, r²SCAN's split-off energies were typically 5% under the measured ones (in Carrier and Wei, arXiv:cond-mat/0403409), while its gaps are usually too narrow, and its spin splittings have had only one test against measurement (Sakano et al., arXiv:1205.3005)."}, "notes": ["The bands, and so the gap, were made self-consistent with spin–orbit coupling, with no atom moved.", "Coordinates of k are in the reciprocal axes of the conventional cell.", "The remaining notes are on the crystal's structure and ground state.", "In a wide-gap oxide of Ti, V, Nb, Ta, Mo or W, the gap in r²SCAN is typically 0 to 15% below the measured edge of absorption, by our tests."], "values": {"r²SCAN_gap_without_the_coupling_eV": 3.0, "r²SCAN_gap_with_the_coupling_eV": 2.94, "valence_top_at": "K", "conduction_bottom_at": "near k = (0, 0, 0.33)", "valence_spin_splitting_meV": 0, "conduction_spin_splitting_meV": 11, "conduction_spin_splitting_coefficient_α_eV_Å": 0.06}, "structure": {"cell": {"a": 7.426, "c": 12.295}, "sites": [["Cs", "2b", "1/3", "2/3", 0], ["Cs", "2b", "1/3", "2/3", 0.3637], ["Mo", "6c", 0.1349, 0.3388, 0.6636], ["Te", "2a", 0, 0, 0.4276], ["O", "6c", 0.0894, 0.5452, 0.6251], ["O", "6c", 0.1159, 0.8579, 0.4999], ["O", "6c", 0.1236, 0.8737, 0.1749], ["O", "6c", 0.1853, 0.796, 0.7991]], "relaxed_in": "r²SCAN", "starting_structure": "a measured one from the Crystallography Open Database"}, "ground_state": {"method": "r²SCAN", "program": "dft", "energy_above_hull_meV_per_atom": 0, "magnetic_order": "none"}, "notes_on_the_results": {"notes": ["Without the coupling, neither edge is a threefold level that lies clear of the other bands, so no split-off energy is given.", "Spins at the valence edge: the band's two branches lie within 1 meV of each other. The edge is a valley away from the k-points at which time reversal makes them meet, so it has no linear coefficient.", "Spins at the conduction edge: the band's two branches lie 11 meV apart. The edge lies 0.085 Å⁻¹ from A, where time reversal makes them meet, and 3.3 meV lower than the band there. Near A they part by 2αk, with a linear coefficient α of 0.06 eV Å along [0 0 1] and next to nothing across it. The spins keep mostly to one axis, along [0 0 1]. Their component along it makes up 100% of their squared length, with each direction of k weighted by its splitting squared. Rashba's pattern makes up 0% of the spins' squared length, with the same weights."]}, "run_times": {"this_property": ["r²SCAN+SOC single point with band energies (36 atoms, 18 k-points, with a search for the band edges over many further k-points): 1.9 min on 16 vCPUs (AMD EPYC)."]}}